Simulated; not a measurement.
{"formula": "Cs2PbBr2Cl4", "space_group": "I4/mmm", "property": "orbital make-up of the electronic states", "method": {"name": "r²SCAN+rVV10, with Löwdin's projections of the states", "program": "our DFT code", "known_error": "In our tests on 61 crystals, our DFT code and VASP agreed within 0.05 eV on a centre and 1 point on a share nine times in ten, but another choice of orbitals often changes a share by 10 to 60% of itself, and typically moves a centre by 0.1 eV, or by 0.3 for an early metal's d and 0.7 for a metal's p."}, "notes": ["Our DFT code projects the states on free atoms' orbitals, made orthogonal by Löwdin's method, and our own script averages over energy, so counts and shares are approximate.", "A shell's centre is the mean energy of the middle 80% of its filled states, over all its element's atoms, and its marks are the means around their 10% and 90% points. Its count includes its share of the bonds, so a formally empty shell has one too.", "Energies are from the valence-band top, and states are counted down to −17 eV. A shell may have gaps between its marks, so its centre is a mean and needn't be a level. Weight in a distant band can pull a mark far out, and the centre too.", "The shares of the highest filled and the lowest empty state are means over any states that are degenerate with them. Those within 0.3 eV can differ, since a flatter band nearby can outweigh that state.", "The rest of the states lies in shells that aren't named, such as most elements' outer s, or in no orbital, as between the atoms. Most metals' empty p shells aren't projected on, so their neighbours' counts and shares take in part of that weight.", "The empty d shell of Cs isn't projected on, so the other atoms' shares take in part of that weight.", "These states are calculated without spin–orbit coupling, which would split Br 4p, Cs 5p and Pb 6p."], "caution": "The crystal's structure or ground state is in some doubt; see the notes after the results.", "structure": {"cell": {"a": 7.553, "c": 10.264}, "sites": [["Cs", "4d", 0, 0.5, 0.25], ["Pb", "2a", 0, 0, 0], ["Br", "4e", 0, 0, 0.2603], ["Cl", "8h", 0.24, 0.24, 0]], "relaxed_in": "r²SCAN+rVV10", "starting_structure": "a calculated one from the Alexandria database"}, "values": {"filled_shells": {"Cs 5p": {"electrons_per_atom": 6.0, "centre_eV": -6.06, "lower_mark_eV": -6.1, "upper_mark_eV": -5.9}, "Pb 6s": {"electrons_per_atom": 1.3, "centre_eV": -7.71, "lower_mark_eV": -14.3, "upper_mark_eV": -7.0}, "Pb 6p": {"electrons_per_atom": 1.7, "centre_eV": null, "lower_mark_eV": null, "upper_mark_eV": -2.5}, "Br 4p": {"electrons_per_atom": 5.4, "centre_eV": -0.93, "lower_mark_eV": -2.9, "upper_mark_eV": -0.2}, "Cl 3p": {"electrons_per_atom": 5.5, "centre_eV": -1.34, "lower_mark_eV": -3.1, "upper_mark_eV": -0.5}}, "shares_within_0.3_eV_of_the_valence_band_top_percent": {"Br 4p": 61, "Cl 3p": 38, "the rest": 1}, "shares_within_0.3_eV_of_the_conduction_band_bottom_percent": {"Cl 3p": 39, "Pb 6s": 31, "Br 4p": 24, "the rest": 6}, "shares_of_the_highest_filled_state_percent": {"Br 4p": 62, "Cl 3p": 37}, "shares_of_the_lowest_empty_state_percent": {"Cl 3p": 39, "Pb 6s": 32, "Br 4p": 22, "the rest": 8}}, "ground_state": {"method": "r²SCAN+rVV10", "program": "our DFT code", "energy_above_hull_meV_per_atom": 8, "magnetic_order": "none"}, "notes_on_the_results": {"notes": ["Part of Pb 6p lies far down, among the s bands, which pull its lower mark down to −13.8 eV, and can pull its centre too, which comes out at −5.91 eV, so neither is given as a value.", "The highest energy at which Cs 5p holds most of the states is −5.92 eV, and the next band begins 2.55 eV above that.", "The remaining notes are on the crystal's structure and ground state.", "At its size, the gap in r²SCAN+rVV10 is typically 20 to 40% too narrow, by our tests, and can be under half the real one."]}, "run_times": {"this_property": ["Our DFT code, r²SCAN+rVV10 single point with density of states (9 atoms, 5×5×5 k-mesh, 11×11×11 k-mesh for the density of states): 15 s on 16 vCPUs (Intel Xeon)."]}}